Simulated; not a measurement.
{"property": "adsorption energy", "adsorbate": "C2H4", "adsorbate_name": "ethylene", "adsorbate_formula": "C2H4", "surface": "Ir(111), with a quarter layer of O in fcc hollows (2×2)", "series": ["Adsorption of the C2 hydrocarbons on Ir(111), with a quarter layer of O in fcc hollows (2×2), changing the order of the C–C bond", "Adsorption of C2H4 on metals with adsorbed O, changing the metal, with its usual cover of O"], "definition": "The energy of the slab with one adsorbate, less those of the relaxed clean slab and the free adsorbate, so that a negative one means binding. It has no zero-point, thermal or spin–orbit term.", "method": "Plane-wave PAW DFT, with a dipole correction and Gaussian smearing of 0.2 eV, extrapolated to none. r²SCAN+rVV10 relaxed the slabs at a cutoff of 570 eV with a shifted 2×2 mesh, and their energies are single points with a shifted 3×3 mesh. rev-vdW-DF2, vdW-DF2 and RPBE each relaxed the lowest structure and its references again, with no search of its own (so a looser form may be lower in it) and with the slab scaled to its own lattice, at 510 eV (570 for vdW-DF2). The free adsorbate is in a box, at Γ with 0.01 eV of smearing. The DFT code's cutoffs are the middle of a smooth edge, and its single points have its search for lower electronic states. The slab's runs have no spin.", "slab": "The slab was cut from the bulk crystal, with 4 atomic layers. The lowest 2 are held at the bulk's places. Its cell has 64 Ir and 4 O, and one adsorbate on one side, which is 0.98 per nm².", "search": "The learned potential PET-MAD with D3 and another learned potential proposed poses from 208 starts and 48 further moves. DFT took a few steps in 10 trials, and went on to relax 4. The search was for the whole molecule, and didn't look for its reactions, whose products may lie much lower. Starts were put in contact, so a barrier may lie between the gas and a structure here.", "known_errors": "This sort of face wasn't checked against measurements. On others r²SCAN+rVV10 mostly bound small adsorbates too strongly, with mean errors of 23% for atoms, radicals and CO on bare metals, 31% for other molecules there and 41% on bare conducting compounds. Against the RPA on its own structures, on Cu, Ru, Mo and TiN, r²SCAN+rVV10 bound molecules more strongly by 0.42 eV on average (44%, in 38 cases), and atoms and radicals by 0.45 eV (12%, in 17). rev-vdW-DF2 did so by 21% and 13%. In 70 random cases, two searches that were at least as thorough as this one differed by over 0.05 eV in five (by up to 1.2 eV, or about 50%), and in a sixth only one of them found a minimum with the molecule whole. So a lower structure is missed in a few per cent or more. In 25 cases, 1.3 to 2 times the area moved the energy by 0.02 eV on average (1%), and 0.19 at most. On ten metallic faces two more held layers moved CO's and O's energies by 0.06 eV on average (2%), and by 0.13 at most. ", "adsorption_energy_eV": {"r²SCAN+rVV10": -1.42, "rev-vdW-DF2": -1.2, "vdW-DF2": -0.6, "RPBE": -0.39}, "agreement": "The 4 functionals agree on the sign. They span 1.03 eV, or 73% of r²SCAN+rVV10's value.", "log10_of_the_desorption_rate_per_s": {"about": "Only an estimate, which takes the binding energy for the barrier. Its prefactor of 1e15 per second is assumed, and could be off by two or three powers of ten. Each 0.1 eV of error in the energy is about another, and r²SCAN+rVV10 mostly binds too strongly, so the true rate is probably higher, and may lie outside the range. A reaction may come first.", "150 °C": {"r²SCAN+rVV10": -2, "range_over_the_functionals": [-2, 10]}, "300 °C": {"r²SCAN+rVV10": 3, "range_over_the_functionals": [3, 12]}}, "in_r²SCAN+rVV10": {"geometry": {"about": "A bond here is a distance within 0.4 Å of the sum of two covalent radii, or 0.3 Å with H.", "binding": "2 of its C are each bonded to 1 Ir of the surface.", "bonds_to_the_surface": {"adsorbate C (which had bonds to 1 C and 2 H) to surface Ir": {"ang": [2.19, 2.21], "bond_index_ICOBI": [0.48, 0.46]}}, "height_of_its_lowest_C_over_the_outermost_O_ang": 1.12, "its_most_changed_bonds_free_and_adsorbed_ang": {"C–C": [[1.325, 1.4]], "C–H": [[1.084, 1.083], [1.084, 1.083], [1.083, 1.083], [1.083, 1.083]]}, "largest_move_in_the_slab_but_for_H_ang": {"Ir": 0.31}, "shortest_distance_to_its_periodic_images_ang": 7.79}, "parts_of_the_energy_eV": {"straining_the_slab": 0.48, "straining_the_adsorbate": 0.43, "joining_the_two_in_those_shapes": -2.33}, "rVV10's_term_within_the_whole_eV": -0.33, "bader_charges_e": {"net_on_the_adsorbate's_atoms": 0.09, "at_its_closest_bonds_before_and_after": {"adsorbate C (which had bonds to 1 C and 2 H)": [-0.03, -0.07], "surface Ir": [-0.06, 0.08]}}, "dipole_of_the_free_adsorbate_debye": 0.0, "work_function_clean_and_covered_eV": [5.76, 5.21], "d_band_centre_of_the_clean_site_from_the_fermi_level_eV": {"Ir": -2.27}, "vibrations": {"about": "Harmonic and unscaled. The slab is fixed. Modes against the surface are rough, and those under 100 cm⁻¹ aren't listed.", "free_per_cm": [3224, 3194, 3133, 3119, 1683, 1470, 1380, 1245, 1078, 973, 967, 831], "adsorbed_per_cm": [3221, 3195, 3122, 3111, 1520, 1450, 1247, 1235, 1041, 1016, 943, 839, 760, 449, 347, 183, 176], "change_of_zero_point_energy_on_adsorption_eV": 0.1}, "other_relaxed_structures": [{"binding": "1 of its C is bonded to 1 Ir of the surface; 1 of its C is bonded to 1 O of the surface. Within the slab 2 Ir–O bonds opened.", "closest_bonds": ["adsorbate C (which had bonds to 1 C and 2 H) to surface Ir, 2.10 Å", "adsorbate C (which had bonds to 1 C and 2 H) to surface O (which had bonds to 3 Ir), 1.38 Å"], "energy_from_the_same_zero_eV": -1.19}], "structure": {"about": "In Å, from the slab's nearest atom, with z along the outward normal.", "cell_ang": [[10.844, 0.0, 0.0], [-5.422, 9.391, 0.0], [0.0, 0.0, 29.0]], "adsorbate": ["C -0.57 0.31 2.09", "C 0.66 -0.37 2.08", "H -1.48 -0.23 2.31", "H -0.60 1.37 2.32", "H 1.57 0.18 2.30", "H 0.68 -1.43 2.29"], "nearest_atoms_of_the_slab": ["Ir 0.00 0.00 0.00", "O 2.72 1.60 0.97", "O -0.02 -3.15 0.97", "O -2.76 1.60 0.93", "Ir 1.40 -2.33 -0.27", "Ir 2.72 -0.04 -0.27", "Ir -1.31 2.40 -0.25", "Ir -2.73 -0.06 -0.25", "Ir -1.43 -2.31 -0.25", "Ir 1.29 2.39 -0.25"]}}, "as_the_other_functionals_relaxed_it": {"rev-vdW-DF2": {"lattice_longer_by_percent": 0.6, "bond_from_its_C_to_Ir_ang": 2.21}, "vdW-DF2": {"lattice_longer_by_percent": 4.0, "bond_from_its_C_to_Ir_ang": 2.29}, "RPBE": {"lattice_longer_by_percent": 1.4, "bond_from_its_C_to_Ir_ang": 2.21}}, "orbital_levels_from_the_vacuum_eV": {"about": "An empty level within 1.2 eV of the vacuum is left out.", "r²SCAN+rVV10": {"free_adsorbate": {"highest_filled": -6.95}}}, "runs_below": "They are those on the slab with its adsorbate, and any that ran out of memory. The references' had like inputs, and are left out with their warnings. The first steps were stopped after six on purpose, which the DFT code can call a failure.", "run_times": ["relaxations with a learned potential, and not DFT (74 atoms): 16 s on one shared H100.", "search for poses with the learned potential PET-MAD-S 1.6.0 and D3 (74 atoms): 510 s on 16 vCPUs (Intel Xeon).", "r²SCAN+rVV10 first steps from several poses in the DFT code, 3 runs (74 atoms): 682 to 1,163 s each on 8 vCPUs (AMD EPYC, Intel Xeon).", "r²SCAN+rVV10 relaxation, 3 runs (74 atoms): 260 to 421 s each on 8 vCPUs (AMD EPYC, Intel Xeon).", "r²SCAN+rVV10 forces at displaced structures, for vibrations, in the DFT code (74 atoms): 3,166 s on 8 vCPUs (AMD EPYC).", "r²SCAN+rVV10 single point, 2 runs (74 atoms): 361 to 676 s each on 8 vCPUs (AMD EPYC).", "rev-vdW-DF2 relaxation (74 atoms): 164 s on 8 vCPUs (AMD EPYC).", "rev-vdW-DF2 single point (74 atoms): 331 s on 8 vCPUs (Intel Xeon).", "vdW-DF2 relaxation (74 atoms): 226 s on 8 vCPUs (AMD EPYC).", "vdW-DF2 single point (74 atoms): 204 s on 16 vCPUs (Intel Xeon).", "RPBE relaxation (74 atoms): 94 s on 8 vCPUs (AMD EPYC).", "RPBE single point (74 atoms): 196 s on 8 vCPUs (Intel Xeon)."]}